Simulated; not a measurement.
{"formula": "Ni6SnSb", "space_group": "P4/mmm", "property": "Bader charges", "method": {"name": "r²SCAN, with Bader's analysis of the density", "program": "our DFT code", "known_error": "In our tests on over 100 crystals, our DFT code's and VASP's mean charges of an element differed by 0.01 e in the median, and by about 0.3 e at most, in perchlorates, where our DFT code's match a calculation with all the electrons."}, "notes": ["Sites are numbered by element in the order of the structure's list, and are given only where an element's atoms differ by 0.05 e or more.", "A Bader charge is not an oxidation state: in a salt it's usually smaller, and in an alloy it also counts how the atoms share the space.", "Our own script averages the atoms' charges, and gives any maximum of the density on a bond between two like atoms of a non-metal or metalloid to those atoms.", "Electrons between the atoms, as in an electride, count as an atom's unless the density has a maximum there.", "The values leave out spin–orbit coupling."], "values": {"mean_charges_e": {"Ni": -0.15, "Sn": 0.56, "Sb": 0.34}, "charges_of_unlike_sites_e": {"Ni1": -0.18, "Ni2": -0.12, "Ni3": -0.15}, "mean_basin_volumes_Å3": {"Ni": 11.6, "Sn": 14.9, "Sb": 16.1}}, "structure": {"cell": {"a": 3.688, "c": 7.379}, "sites": [["Ni", "1a", 0, 0, 0], ["Ni", "1b", 0, 0, 0.5], ["Ni", "4i", 0, 0.5, 0.2517], ["Sn", "1c", 0.5, 0.5, 0], ["Sb", "1d", 0.5, 0.5, 0.5]], "relaxed_in": "r²SCAN", "starting_structure": "a calculated one from the Open Quantum Materials Database"}, "ground_state": {"method": "r²SCAN", "program": "our DFT code", "energy_above_hull_meV_per_atom": 13, "magnetic_order": "none"}, "run_times": {"this_property": ["Our DFT code, r²SCAN single point with Bader charges (8 atoms, 968 k-points): 29 s on 4 vCPUs (AMD EPYC)."]}}